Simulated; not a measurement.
{"formula": "KTaP2O6(P2O7)", "space_group": "P2_12_12_1", "property": "spin–orbit splittings at the band edges", "method": {"name": "r²SCAN with spin–orbit coupling", "program": "dft", "known_error": "In our tests on 11 semiconductors with no atom heavier than tellurium, r²SCAN's split-off energies were typically 5% under the measured ones (in Carrier and Wei, arXiv:cond-mat/0403409), while its gaps are usually too narrow, and its spin splittings have had only one test against measurement (Sakano et al., arXiv:1205.3005)."}, "notes": ["The bands, and so the gap, were made self-consistent with spin–orbit coupling, with no atom moved.", "Coordinates of k are in the reciprocal axes of the conventional cell.", "The remaining notes are on the crystal's structure and ground state.", "In a wide-gap oxide of Ti, V, Nb, Ta, Mo or W, the gap in r²SCAN is typically 0 to 15% below the measured edge of absorption, by our tests.", "With spin–orbit coupling a gap in r²SCAN is usually too narrow, so it needn't be nearer the real one than the gap without."], "caution": "The crystal's structure or ground state is in some doubt; see the notes after the results.", "values": {"r²SCAN_gap_without_the_coupling_eV": 4.32, "r²SCAN_gap_with_the_coupling_eV": 4.21, "valence_top_at": "near k = (0, 0, 0.17)", "conduction_bottom_at": "near k = (0, 0.12, 0)", "valence_spin_splitting_meV": 2, "valence_spin_splitting_coefficient_α_eV_Å": "under 0.05", "conduction_spin_splitting_meV": 40, "conduction_spin_splitting_coefficient_α_eV_Å": 0.22}, "structure": {"cell": {"a": 7.072, "b": 8.453, "c": 17.972}, "sites": [["K", "4a", 0.2402, 0.2006, 0.024], ["Ta", "4a", 0.2273, 0.7812, 0.7906], ["P", "4a", 0.0587, 0.7868, 0.073], ["P", "4a", 0.0803, 0.3921, 0.5729], ["P", "4a", 0.0992, 0.8418, 0.3207], ["P", "4a", 0.0984, 0.4005, 0.8344], ["O", "4a", 0.0083, 0.2688, 0.5119], ["O", "4a", 0.0052, 0.8328, 0.8542], ["O", "4a", 0.042, 0.557, 0.5543], ["O", "4a", 0.0523, 0.8414, 0.4], ["O", "4a", 0.0683, 0.3005, 0.2317], ["O", "4a", 0.0833, 0.8321, 0.7022], ["O", "4a", 0.0989, 0.399, 0.9158], ["O", "4a", 0.1168, 0.2394, 0.3828], ["O", "4a", 0.1346, 0.563, 0.7976], ["O", "4a", 0.15, 0.9361, 0.0919], ["O", "4a", 0.185, 0.9974, 0.2905], ["O", "4a", 0.1978, 0.6384, 0.0787], ["O", "4a", 0.2436, 0.7075, 0.2961]], "relaxed_in": "r²SCAN", "starting_structure": "a calculated one from the Materials Project"}, "ground_state": {"method": "r²SCAN", "program": "dft", "energy_above_hull_meV_per_atom": 0, "magnetic_order": "none"}, "notes_on_the_results": {"notes": ["Without the coupling, neither edge is a threefold level that lies clear of the other bands, so no split-off energy is given.", "Spins at the valence edge: the band's two branches lie 1.7 meV apart. The edge lies 0.058 Å⁻¹ from Γ, where time reversal makes them meet, and under 1 meV higher than the band there. Near Γ they have no splitting that is linear in k, or one with a coefficient under 0.05 eV Å. The fit gives about 0.014, which is too small to be resolved here.", "Spins at the conduction edge: the next level's spin isn't opposed to the edge's. The edge and the nearest level with an opposed spin lie 40 meV apart. The edge lies 0.093 Å⁻¹ from Γ, where time reversal makes them meet, and 8.7 meV lower than the band there. Near Γ they part by 2αk, with a linear coefficient α of 0.22 eV Å along [0 1 0], 0.12 along [1 0 0], and 0.07 at right angles to both. The spins point towards the point or away from it, in a radial pattern, one way where k lies along [0 0 1] and the other way where it lies across that. Their component along any one axis makes up at most 84% of their squared length, with each direction of k weighted by its splitting squared. But the spin–orbit field that splits the branches keeps less to one axis than the spins do, since they follow it more fully along some axes than along others. The field's share, which is the largest α² over the sum of α² along α's three principal axes, is 74%, and counts as the overall share. Rashba's pattern makes up 0% of the spins' squared length, with the same weights.", "The remaining notes are on the crystal's structure and ground state.", "The ground state's band edges weren't searched for again with spin–orbit coupling, so its gap with that may be too wide."]}, "run_times": {"this_property": ["r²SCAN+SOC single point with band energies (76 atoms, 8 k-points, with a search for the band edges over many further k-points): 7.0 min on 16 vCPUs (AMD EPYC)."]}}